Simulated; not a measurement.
{"formula": "RbPt2S3", "space_group": "R-3m", "property": "point defect", "of": {"defect": "Se on S's site"}, "method": {"name": "HSE06 supercell at one k-point, with the atoms held where r²SCAN left them after a search in PBEsol, and corrected for its size", "program": "VASP 6.6.1, with our DFT code for the band gap and the permittivities, and pydefect 0.10.1 for the correction"}, "notes": ["Charges from +2 to −2 were calculated, in a supercell of 48 atoms whose images lie 10.6 Å apart. There, at one mean-value k-point, away from Γ, VASP relaxed 13 defect structures with PBEsol, and then, with r²SCAN, the best at each charge that the defect held. A relaxation stops, often at its first step in the second functional, once it is predicted to gain under 4 meV more in the first or 8 meV in the second, and that gain is counted. One that runs out of steps may have up to 50 meV left. The size correction (after Kumagai and Oba) uses a static permittivity of 5.3 to 12.5 by axis.", "An electron that might trap itself beside it wasn't sought. Only the nearest neighbours are listed, so longer bonds may be left out.", "The remaining notes are on the crystal's structure and ground state.", "The gap in r²SCAN is typically 20 to 30% too narrow, by our tests.", "With spin–orbit coupling a gap in r²SCAN is usually too narrow, so it needn't be nearer the real one than the gap without."], "values": {"host_band_gap_eV": 2.17, "stable_charges": [0], "transition_levels": []}, "structure": {"cell": {"a": 7.096, "c": 20.192}, "sites": [["Rb", "6c", 0, 0, 0.194], ["Pt", "3a", 0, 0, 0], ["Pt", "9e", 0.5, 0, 0], ["S", "18h", 0.1628, 0.8372, 0.6086]], "relaxed_in": "r²SCAN", "starting_structure": "a calculated one from the Materials Cloud three-dimensional crystals database, as copied in the data set Massive Atomic Diversity"}, "ground_state": {"method": "r²SCAN", "program": "our DFT code", "energy_above_hull_meV_per_atom": 0, "magnetic_order": "none"}, "notes_on_the_results": {"notes": ["VASP then ran HSE06 on two of the defect's structures and on the perfect cell, with the atoms held. Those are the states that were stable in r²SCAN or might become so, and the hybrid hasn't tested any other charge. The valence-band top is the perfect cell's highest level, moved by r²SCAN's step from its k-point to the true top, and the gap of 2.2 eV is HSE06's by our DFT code. These values leave out spin–orbit coupling, which narrows the ground state's gap by 0.10 eV.", "The defect is neutral at every Fermi level, with no level found in the gap. No positive state was found to be stable in the gap. No negative state was found to be stable in the gap.", "Counting from the valence-band top, the study from r²SCAN's energies, in the same gap, has no level in the gap.", "At a charge of 0, it has 3 Pt at 2.45 to 2.51 Å, where S had 3 Pt at 2.34 to 2.40 Å.", "In HSE06 some of the charge is in a band at a charge of −1, so that state is left out."], "on_the_method": {"known_error": "This sort of defect wasn't checked systematically, but donors' levels deeper than 0.1 eV were 0.3 eV from measured ones on average, and anion vacancies' 0.5 eV."}}, "run_times": {"this_property": ["Our DFT code, r²SCAN single point (12 atoms, 50 k-points): 7 s on 4 vCPUs (AMD EPYC).", "Our DFT code, HSE06 single point with band energies (12 atoms, 4×4×4 k-mesh, bands at 1 k-point): 53 s on 16 vCPUs (AMD EPYC).", "Our DFT code, r²SCAN single point with band energies (12 atoms, 4×4×4 k-mesh, bands at 4 k-points): 9 s on 4 vCPUs (AMD EPYC).", "Our DFT code, r²SCAN DFPT Γ-point phonons, permittivity and Born charges with their ground state (12 atoms, 108 k-points, further k-points of its own for the field's response): 54 s on 16 vCPUs (AMD EPYC).", "pydefect, finite-size charge corrections, 14 runs: 2 to 3 s each on 4 vCPUs (AMD EPYC), summing to 32 s.", "Its runs, timed or not, include those on the perfect crystal, and the semilocal search for the defect's structures."]}}